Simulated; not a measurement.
{"formula": "Cs2NpIr3O12", "space_group": "R-3m", "property": "Bader charges", "method": {"name": "r²SCAN, with Bader's analysis of the density", "program": "our DFT code", "known_error": "In our tests on over 100 crystals, our DFT code's and VASP's mean charges of an element differed by 0.01 e in the median, and by about 0.3 e at most, in perchlorates, where our DFT code's match a calculation with all the electrons."}, "notes": ["Sites are numbered by element in the order of the structure's list, and are given only where an element's atoms differ by 0.05 e or more.", "A Bader charge is not an oxidation state: in a salt it's usually smaller, and in an alloy it also counts how the atoms share the space.", "Our own script averages the atoms' charges, and gives any maximum of the density on a bond between two like atoms of a non-metal or metalloid to those atoms.", "Electrons between the atoms, as in an electride, count as an atom's unless the density has a maximum there.", "The values leave out spin–orbit coupling.", "The remaining notes are on the crystal's structure and ground state.", "A partly filled 5f shell has several states in r²SCAN, and a calculation can end in one that is up to 0.1 eV per atom above the lowest, with another gap and another ranking of the magnetic orders.", "The ground state's moments on neptunium are the spins alone, without the orbital moments that spin–orbit coupling brings. The real moments on neptunium, and their order, may be quite different, or they may vanish.", "r²SCAN puts the filled 5f levels of neptunium too high and the empty ones too low, which can close a gap, and then makes its magnetic order unreliable.", "Without a U, r²SCAN can turn an insulating oxide or halide with moments into a metal.", "The magnetic orders were compared without spin–orbit coupling, which is strong on Ir, and can change which is lowest.", "r²SCAN can give a metal moments that are too large, or that the real one lacks, and can choose the wrong order."], "caution": "The crystal's structure or ground state is in some doubt; see the notes after the results.", "structure": {"cell": {"a": 7.178, "c": 18.605}, "sites": [["Cs", "6c", 0, 0, 0.3824], ["Np", "3a", 0, 0, 0], ["Ir", "9d", 0.5, 0, 0.5], ["O", "18h", 0.1297, 0.8703, 0.1817], ["O", "18h", 0.1356, 0.8644, 0.9365]], "relaxed_in": "r²SCAN", "starting_structure": "a calculated one from the Alexandria database"}, "values": {"mean_charges_e": {"Cs": 0.92, "Np": 2.81, "Ir": 2.22, "O": -0.94}, "charges_of_unlike_sites_e": {"O1": -0.88, "O2": -1.0}, "mean_basin_volumes_Å3": {"Cs": 35.2, "Np": 14.0, "Ir": 10.9, "O": 13.3}}, "ground_state": {"method": "r²SCAN", "program": "our DFT code", "energy_above_hull_meV_per_atom": 6, "magnetic_order": "ferrimagnetic"}, "notes_on_the_results": {"notes": ["The remaining notes are on the crystal's structure and ground state.", "In its magnetic order, a distortion strains the crystal by up to 0.2% and shifts atoms by up to 0.03 Å, which is averaged out in the structure that is given.", "Spin–orbit coupling takes the ground state's density of states at the Fermi level from 0.33 to 0.50 per eV per atom. So large a change may come from a sharp peak, and is then unreliable."]}, "run_times": {"this_property": ["Our DFT code, r²SCAN single point with Bader charges (18 atoms, 336 k-points, spin-polarised): 2.2 min on 16 vCPUs (Intel Xeon)."]}}